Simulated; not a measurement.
{"material": "amorphous SiO₂/largely crystalline HfO₂ with an oxide layer of 75% Zr and 25% Nd", "family": "dipole layers between amorphous silica and largely crystalline hafnia", "design": {"dopant": "Zr", "codopant": "Nd", "share": 25}, "added_cations_1e14_per_cm2": {"Nd": 1.81, "Zr": 5.44}, "method": "Learned potentials made this structure. NEP89 quenched the two films, and PET-MAD relaxed them, and then, with every mass set to 25 u, melted the middle of the stack at 5000 K, held it at 3200 K for 4.5 ps, cooled it to 1400 K in 9 ps and then to 100 K, and relaxed it. r²SCAN in our DFT code at 500 eV (PAW, Γ point, dipole correction) then relaxed it for up to 12 steps, towards 0.12 eV/Å. Atoms tagged 0 stayed where the potentials put them, and those tagged 2 moved as one body. The undoped stacks' and crystalline oxides' values were calculated beforehand in our DFT code, with the same PAW files. A threshold shift is the vacuum step of a blank, which is the same stack with a layer of HfO₂, less this stack's. The learned potential is poor for open 4f shells, so it melted La in place of Nd, and only the DFT relaxation tells the two apart. There Nd is trivalent, with its 4f electrons held in the core, so their levels are left out of the gap.", "check_against_measurements": "This method missed its check: for six elements, differences between mean shifts were 0.32 V off, where 0.25 was allowed and predicting no change gives 0.44. That supports a large change's direction, and not its size. The other quantities are unchecked. No measured shift was compared for Nd. No measured shift was compared for Zr.", "limits": "There is no silicon channel, gate metal or fixed charge, and the layer was put at the interface by hand. The potentials have no explicit long-range electrostatics. PET-MAD's energies favour large dipoles more than r²SCAN's do, so it probably exaggerates differences between layers. The slab's free faces can set its gap. The melt's height is fixed by an assumed volume for each oxide, which the added thickness mostly repeats.", "note": "This is one small glass. Its step scatters from glass to glass by 0.6 to 1.2 V, depending on the layer, so only the mean of many is a prediction. A state's shares are as our DFT code divides it among the atoms, and another division would give other shares.", "caution": "Some of these results are doubtful; see the notes after them.", "zero_of_the_shifts": "The blank only adds HfO₂ to HfO₂, which should shift nothing, yet its vacuum step lies 0.26 ± 0.05 V from that of the stack with no layer, for an unknown cause. So the zero of these shifts is unsure by about that much, and those from the blank were mostly more negative than the measured ones. This layer's mean shift is negative from the blank and positive from the stack with no layer, so the calculation doesn't show which way it moves a threshold.", "threshold_shift_of_all_cells_V": {"mean": -0.208, "standard_error": 0.073, "cells": 128, "mean_from_the_stack_with_no_layer": 0.056}, "r2SCAN": {"vacuum_step_hafnia_less_silica_eV": -1.869, "slab_gap_eV": 4.518, "highest_filled_state_shares": {"Si": 0.01, "O": 0.93, "Hf": 0.01, "Zr": 0.01, "Nd": 0.05}, "lowest_empty_state_shares": {"Si": 0.0, "O": 0.4, "Hf": 0.47, "Zr": 0.12, "Nd": 0.0}, "threshold_shift_V": 0.176, "largest_force_left_eV_per_angstrom": 0.08, "dopants": {"Nd": {"effective_coordination_number": 5.05, "oxygen_bond_angstrom": 2.399, "share_of_its_oxygens_on_Si": 0.5, "share_of_its_oxygens_on_Hf": 0.5}, "Zr": {"effective_coordination_number": 4.92, "oxygen_bond_angstrom": 2.058, "share_of_its_oxygens_on_Si": 0.46, "share_of_its_oxygens_on_Hf": 0.46}}, "Si_O_Si_bridges": 41, "oxygens_on_one_Si": 14, "O_O_bonds": 0}, "structure_from_the_learned_potentials": {"cell_angstrom": [10.5, 10.5, 29.0], "elements": "Si O O O O O Si O O O O O Si Si O Si O O O Si O O O Si O Si Si Si O O Si Si O Si Si Si O O O Si Si O Si O O Si O O O O O Si O Si O O O O Si O Si O Si O O O O O O O O O O O O O O O Hf Hf O O O O O Hf Hf Hf Hf O O O O O O O Hf O Hf Hf O Hf O Hf Hf O O O O O Hf O O O O O O Hf O O O Hf O O Hf Hf O Hf O O Hf O Hf Hf O Hf O O O O O O Hf Hf O Zr O Nd Zr Zr Zr O O O O O O O Zr Zr O O O O Nd O O", "tags": "11011111001111111000010010000111011000100000100000101010101000101110011111122212122121211121221121222221222111211212211212111112221221221112221111111111111111111111111", "positions_angstrom": [[9.528, 1.278, 11.37], [6.645, 9.564, 15.754], [5.498, 1.942, 7.626], [2.133, 5.717, 10.462], [7.298, 5.928, 11.757], [3.608, 7.709, 9.78], [2.468, 6.719, 9.261], [0.132, 8.028, 12.539], [8.62, 5.064, 6.526], [3.021, 6.167, 7.832], [2.793, 0.963, 12.038], [9.969, 2.286, 12.567], [4.863, 8.485, 10.37], [6.792, 1.883, 12.262], [2.629, 7.35, 13.028], [4.127, 7.978, 13.293], [3.95, 9.488, 13.97], [2.45, 4.68, 5.623], [6.457, 4.384, 7.855], [3.416, 8.642, 6.087], [3.221, 0.674, 7.266], [8.126, 6.006, 9.135], [1.993, 8.897, 6.883], [6.089, 3.212, 6.804], [4.523, 1.226, 15.423], [8.752, 9.887, 7.148], [2.376, 6.126, 6.317], [6.188, 8.374, 7.638], [5.011, 3.895, 5.8], [3.834, 1.864, 9.755], [10.038, 3.605, 13.5], [4.026, 0.911, 11.037], [9.232, 0.253, 5.849], [8.427, 6.465, 10.673], [9.346, 8.932, 12.123], [0.744, 7.982, 7.41], [3.233, 3.182, 7.619], [9.786, 8.64, 7.321], [1.091, 7.566, 8.943], [7.53, 5.58, 7.642], [8.826, 3.444, 6.427], [0.48, 1.343, 7.466], [0.002, 1.269, 5.906], [3.533, 9.895, 5.057], [9.84, 5.83, 11.091], [3.462, 3.5, 6.019], [7.404, 2.807, 5.956], [4.726, 8.61, 7.02], [8.807, 0.345, 8.467], [3.287, 2.171, 5.112], [0.702, 4.69, 13.269], [3.953, 1.818, 8.168], [8.615, 9.504, 13.468], [2.821, 0.724, 5.66], [10.032, 0.494, 15.587], [9.991, 2.781, 5.5], [6.828, 3.426, 11.823], [9.069, 2.975, 7.969], [7.186, 4.687, 12.773], [6.768, 6.92, 7.22], [9.789, 1.638, 8.526], [0.836, 6.633, 6.479], [0.544, 1.78, 15.658], [7.237, 9.408, 6.974], [5.225, 1.403, 12.096], [10.065, 10.274, 11.5], [10.196, 1.91, 10.045], [3.229, 7.18, 5.406], [1.272, 0.677, 5.146], [8.494, 8.088, 11.007], [7.152, 1.674, 13.826], [6.077, 8.384, 9.282], [1.029, 5.02, 19.39], [3.758, 5.36, 20.22], [9.004, 1.748, 20.272], [10.101, 5.299, 23.894], [2.044, 5.305, 23.933], [7.612, 3.557, 22.125], [2.762, 5.454, 18.299], [0.896, 0.049, 23.514], [2.462, 5.345, 16.277], [10.138, 3.549, 21.937], [2.045, 8.798, 23.933], [5.05, 8.036, 11.926], [4.846, 5.311, 23.875], [10.446, 0.005, 19.779], [3.476, 8.804, 22.399], [10.292, 3.49, 19.885], [2.522, 8.758, 18.458], [1.025, 8.729, 20.022], [4.847, 1.81, 23.877], [1.043, 1.891, 19.837], [10.138, 7.051, 21.937], [4.887, 7.056, 21.917], [1.367, 7.075, 18.157], [9.091, 3.515, 18.342], [8.729, 5.307, 22.421], [6.56, 3.534, 18.174], [8.728, 1.807, 22.421], [0.896, 7.052, 23.516], [7.614, 7.059, 22.126], [6.137, 0.059, 23.509], [4.846, 8.808, 23.873], [3.461, 1.72, 13.806], [0.898, 3.55, 23.516], [2.358, 0.051, 22.115], [4.886, 3.554, 21.92], [6.585, 10.462, 18.312], [9.052, 5.318, 20.278], [3.951, 7.098, 18.251], [6.138, 3.558, 23.508], [0.105, 7.496, 15.312], [3.759, 8.859, 20.18], [7.286, 5.308, 23.938], [6.267, 1.828, 19.978], [2.36, 3.554, 22.118], [10.101, 8.807, 23.893], [7.752, 8.798, 18.71], [1.376, 10.439, 18.284], [2.048, 1.8, 23.933], [6.316, 8.804, 20.159], [6.138, 7.058, 23.506], [3.545, 3.513, 18.385], [1.725, 1.259, 14.645], [5.215, 7.045, 19.829], [7.755, 5.301, 18.579], [2.859, 8.954, 16.398], [3.477, 1.803, 22.401], [7.288, 1.81, 23.943], [7.61, 0.06, 22.127], [5.091, 3.534, 19.771], [7.286, 8.81, 23.939], [3.476, 5.306, 22.401], [5.171, 0.051, 19.817], [2.358, 7.054, 22.114], [8.728, 8.809, 22.42], [9.023, 8.732, 20.273], [1.234, 2.333, 17.001], [3.753, 1.713, 20.235], [4.885, 0.057, 21.92], [10.106, 1.8, 23.89], [10.136, 0.047, 21.934], [10.482, 6.994, 19.768], [7.753, 1.74, 18.519], [9.06, 10.478, 18.334], [1.031, 6.246, 12.034], [8.015, 5.115, 16.495], [1.262, 9.115, 14.538], [4.649, 9.877, 15.984], [4.03, 5.196, 14.937], [2.533, 1.659, 18.449], [7.637, 1.848, 16.419], [4.475, 10.04, 10.386], [8.607, 4.375, 13.556], [3.968, 0.085, 18.096], [7.892, 1.149, 11.329], [4.746, 7.033, 14.442], [5.078, 4.426, 16.339], [8.026, 0.246, 15.007], [6.84, 3.702, 15.865], [6.166, 4.668, 14.028], [6.268, 5.244, 20.017], [6.675, 7.086, 18.331], [10.261, 3.104, 15.045], [10.461, 5.71, 16.305], [9.183, 6.994, 18.246], [3.484, 3.639, 13.798]]}, "structure_after_r2SCAN": {"cell_angstrom": [10.5, 10.5, 29.0], "elements": "Si O O O O O Si O O O O O Si Si O Si O O O Si O O O Si O Si Si Si O O Si Si O Si Si Si O O O Si Si O Si O O Si O O O O O Si O Si O O O O Si O Si O Si O O O O O O O O O O O O O O O Hf Hf O O O O O Hf Hf Hf Hf O O O O O O O Hf O Hf Hf O Hf O Hf Hf O O O O O Hf O O O O O O Hf O O O Hf O O Hf Hf O Hf O O Hf O Hf Hf O Hf O O O O O O Hf Hf O Zr O Nd Zr Zr Zr O O O O O O O Zr Zr O O O O Nd O O", "tags": "11011111001111111000010010000111011000100000100000101010101000101110011111122212122121211121221121222221222111211212211212111112221221221112221111111111111111111111111", "positions_angstrom": [[9.704, 1.038, 11.272], [6.946, 9.0, 15.31], [5.498, 1.942, 7.626], [2.282, 5.689, 10.436], [7.568, 5.728, 11.826], [3.563, 7.819, 9.72], [2.482, 6.744, 9.248], [0.457, 7.898, 12.329], [8.62, 5.064, 6.526], [3.021, 6.167, 7.832], [2.998, 0.694, 12.062], [10.245, 1.838, 12.577], [4.91, 8.428, 10.299], [6.984, 1.69, 12.221], [2.809, 7.094, 13.008], [4.325, 7.679, 13.191], [4.184, 9.193, 13.888], [2.45, 4.68, 5.623], [6.457, 4.384, 7.855], [3.416, 8.642, 6.087], [3.221, 0.674, 7.266], [8.187, 5.87, 9.125], [1.993, 8.897, 6.883], [6.089, 3.212, 6.804], [4.919, 0.676, 15.512], [8.752, 9.887, 7.148], [2.376, 6.126, 6.317], [6.188, 8.374, 7.638], [5.011, 3.895, 5.8], [3.859, 1.815, 9.766], [10.373, 3.205, 13.424], [4.168, 0.82, 10.996], [9.232, 0.253, 5.849], [8.61, 6.244, 10.643], [9.662, 8.733, 11.84], [0.744, 7.982, 7.41], [3.233, 3.182, 7.619], [9.786, 8.64, 7.321], [1.075, 7.532, 8.94], [7.53, 5.58, 7.642], [8.826, 3.444, 6.427], [0.48, 1.343, 7.466], [0.002, 1.269, 5.906], [3.533, 9.895, 5.057], [10.029, 5.598, 11.045], [3.462, 3.5, 6.019], [7.404, 2.807, 5.956], [4.726, 8.61, 7.02], [8.807, 0.345, 8.467], [3.287, 2.171, 5.112], [1.033, 4.285, 13.159], [3.953, 1.818, 8.168], [8.902, 9.301, 13.149], [2.821, 0.724, 5.66], [10.31, 0.015, 15.373], [9.991, 2.781, 5.5], [7.104, 3.22, 11.759], [9.069, 2.975, 7.969], [7.519, 4.422, 12.769], [6.768, 6.92, 7.22], [9.789, 1.638, 8.526], [0.836, 6.633, 6.479], [0.806, 1.29, 15.608], [7.237, 9.408, 6.974], [5.42, 1.237, 12.036], [10.281, 10.056, 11.109], [10.238, 1.913, 10.032], [3.229, 7.18, 5.406], [1.272, 0.677, 5.146], [8.729, 7.863, 10.843], [7.305, 1.462, 13.809], [6.137, 8.277, 9.259], [1.408, 4.121, 19.108], [4.145, 4.437, 19.92], [9.392, 0.808, 20.01], [10.508, 4.367, 23.62], [2.451, 4.373, 23.659], [8.019, 2.625, 21.851], [3.12, 4.541, 17.946], [1.303, -0.882, 23.24], [2.685, 4.633, 15.975], [10.545, 2.617, 21.663], [2.452, 7.866, 23.659], [5.152, 7.845, 11.79], [5.253, 4.379, 23.601], [10.778, -0.906, 19.512], [3.883, 7.872, 22.125], [10.689, 2.572, 19.59], [2.864, 7.872, 18.183], [1.402, 7.833, 19.744], [5.254, 0.878, 23.603], [1.423, 0.94, 19.709], [10.545, 6.119, 21.663], [5.294, 6.124, 21.643], [1.684, 6.196, 17.858], [9.318, 2.596, 18.195], [9.136, 4.375, 22.147], [6.791, 2.688, 17.912], [9.136, 0.875, 22.147], [1.303, 6.12, 23.242], [8.021, 6.127, 21.852], [6.544, -0.873, 23.235], [5.253, 7.876, 23.599], [3.837, 1.159, 13.858], [1.305, 2.618, 23.242], [2.765, -0.881, 21.841], [5.293, 2.622, 21.646], [6.842, 9.506, 17.951], [9.463, 4.414, 20.019], [4.258, 6.223, 17.996], [6.546, 2.626, 23.234], [0.354, 6.935, 14.955], [4.138, 7.948, 19.913], [7.693, 4.377, 23.664], [6.627, 0.909, 19.697], [2.768, 2.622, 21.844], [10.508, 7.875, 23.619], [8.087, 7.888, 18.449], [1.671, 9.575, 17.986], [2.455, 0.868, 23.659], [6.698, 7.907, 19.906], [6.546, 6.126, 23.232], [3.863, 2.594, 18.11], [2.111, 0.774, 14.759], [5.562, 6.136, 19.549], [8.115, 4.398, 18.363], [3.214, 8.204, 16.16], [3.884, 0.871, 22.127], [7.696, 0.878, 23.669], [8.017, -0.872, 21.853], [5.418, 2.652, 19.494], [7.693, 7.878, 23.665], [3.884, 4.374, 22.127], [5.527, -0.862, 19.556], [2.765, 6.122, 21.84], [9.135, 7.877, 22.146], [9.408, 7.813, 19.99], [1.332, 1.703, 17.082], [4.121, 0.819, 19.978], [5.292, -0.875, 21.646], [10.513, 0.869, 23.616], [10.544, -0.885, 21.66], [10.858, 6.085, 19.501], [8.093, 0.85, 18.285], [9.346, 9.59, 18.078], [1.192, 5.997, 12.044], [8.359, 4.211, 16.304], [1.547, 8.671, 14.48], [5.036, 9.264, 15.898], [4.394, 4.765, 14.794], [2.83, 0.791, 18.265], [7.936, 1.163, 16.263], [4.694, 10.008, 10.296], [8.976, 4.031, 13.44], [4.258, -0.778, 17.91], [8.073, 0.897, 11.334], [5.008, 6.673, 14.246], [5.324, 4.038, 16.311], [8.278, -0.197, 14.757], [6.977, 2.983, 15.732], [6.51, 4.32, 14.03], [6.646, 4.348, 19.794], [7.014, 6.188, 18.07], [10.651, 2.679, 14.968], [10.775, 5.157, 16.048], [9.534, 6.09, 17.982], [3.987, 3.073, 13.816]]}, "notes_on_the_results": {"known_limit": "Where our DFT code holds a lanthanide's 4f shell in the core, it uses pslibrary's PAW files with an added f projector. That projector was set by agreement with VASP, so a repeat in VASP isn't wholly independent. "}, "run_times": ["melt and quench of 2 cells with the learned potential PET-MAD, 64 runs (167 atoms): 2,151 to 5,577 s each on 4 vCPUs (AMD EPYC, Intel Xeon).", "r²SCAN relaxation in our DFT code, 128 runs (167 atoms): 138 to 775 s each on 16 vCPUs (AMD EPYC, Intel Xeon).", "HSE06 single point in our DFT code, 4 runs (167 atoms): 468 to 963 s each on 16 vCPUs (AMD EPYC, Intel Xeon)."]}